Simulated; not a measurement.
{"film": "amorphous Ga–Zn oxide (Ga:Zn = 5:1)", "defect": "an oxygen vacancy", "method": "Plane-wave PAW DFT in VASP 6.6.1, with the potentials In_d, Ga_d_GW, Zn, O and H, at 450 eV, in a periodic amorphous cell of about 72 metal atoms, made self-consistent at the one k-point (¼, ¼, ¼). Each run begins with a rough one in PBEsol, which in a charged cell gives a BRMIX warning, as it starts from neutral atoms. Every run is a single point at a structure that r²SCAN relaxed in our DFT code, in a cell that a learned potential had quenched. A defect's structure is a minimum from a search about one site. It needn't be the lowest there, nor its charge the stable one. The cell has one defect for about 100 O, and a uniform background cancels any charge. Its O are matched to the perfect film's by the least movement, which also names any vacant site, and a distance from the defect is from the nearest of that site and its H. r²SCAN and LAK are meta-GGAs, and HSE06 is a screened hybrid. A shift is a core electron's binding energy, as XPS sees it, less its element's mean in the perfect cell. An initial-state shift has no hole, and is that of the depth of r²SCAN's 1s level, for the metals too. A shift with the hole comes from the cost in total energy of taking an electron from one atom's O 1s, In 3d, Ga 2p or Zn 2p shell and out of the cell, while the valence electrons relax, without spin, and the atoms and the other core electrons are held. That cost less the 1s level's depth is set against its mean over eight O, or two atoms of that metal, drawn at random from the perfect cell, and the difference is added to the initial-state shift. A defect's cell is aligned with the perfect one on the levels of the half of the atoms that lie furthest from the defect. The atoms described are any hydroxyl's O, the nearest metal to any H on metal and, where electrons are trapped, the nearby metal or pair of metals whose spheres gain most s electrons in r²SCAN. Beside an H, those must also match the metals that hold the electrons in our DFT code. If that leaves no O or no metal, the most changed one is added, which is that within 4 Å whose 1s level the defect moves most, up or down. In, Ga and Zn count as bonded to O within 2.65, 2.35 and 2.5 Å, and to H within 2.45, 2.2 and 2.25, and H to O within 1.3.", "film's_making": "The film is modelled by 8 cubic, periodic and stoichiometric cells of 174 atoms, with no surface and no hydrogen of their own. A learned potential cooled each from a melt, at 10 K/ps from 1,900 to 700 K, at no pressure. r²SCAN relaxed the cells to zero pressure, though a cube keeps a shear stress of about 1 GPa, and aged them: it put a vacancy (neutral, and +2) or a proton at each O, or a hydride beside each metal atom, relaxed, undid that and relaxed again, and kept any form that was over 0.04 eV lower with no O–O or metal–metal bond. A wider search can still find lower ones. A sputtered or ALD film isn't made so, and its structure may differ.", "known_errors": "An initial-state shift can have the wrong sign beside a defect: in our first 450 or so defects, r²SCAN's hole added 0.4 to 1.0 eV at a hydroxyl, and took 0.3 to 1.0 eV from a metal with trapped electrons, 0.2 ± 0.1 from a hydride's metal and 0.1 ± 0.2 from an O beside a vacancy. Beside a charged defect that was alone, with no free carriers, the shifts would be roughly 0.2 eV higher for each positive charge and lower for each negative one, which can be 100% of them, and that isn't added. The few drawn atoms leave the zero of the shifts with a hole unsure by about 0.04 eV, or 8% of a shift of 0.5 eV. In five defects' cells, a cutoff of 600 eV or four k-points moved r²SCAN's shifts by at most 0.01 eV, or 2% of their mean size. Between gases, such shifts were within about 5% of those of PySCF with all electrons, though each metal had only two or three gases. No larger cell was tried, and no second code has repeated a film.", "lab_check": "Against hydroxyls' measured O 1s shifts in eight crystalline hydroxides and oxyhydroxides, r²SCAN's were 14% (0.16 eV) off on average, mostly too small, which passes our bar of 25%. LAK's and HSE06's were 12% off. In amorphous InGaZnO₄, ZnGa₂O₄ and ZnAl₂O₄, seven separations of O 1s from a metal's line, less the same in that metal's own oxide, were 92% (0.23 eV) off in r²SCAN, which misses that bar, though the sources themselves scatter by 0.1 to 0.3 eV. The shifts of metal–metal bonds in GaSe and InSe had the right sign and were 33% too small, but are too few for a test. No shift at a vacancy or a hydride was checked.", "series": "XPS shifts: oxygen vacancies in amorphous Ga–Zn oxide (Ga:Zn = 5:1)", "cell": {"name": "cell 5, site 72", "atoms_with_no_defect": "Ga60 Zn12 O102", "side_Å": 12.83, "film's_density_g/cm³": 5.2}, "charge": "0", "metals_about_the_vacant_site_in_the_perfect_film": "Ga3", "atoms_within_4_Å_of_the_defect_or_described_below,_by_their_numbers_in_this_cell,_xyz_in_Å": "the vacant site: 0.00 0.00 0.00; Ga 39: 1.52 -0.25 0.30; Ga 25: -0.11 -0.30 -1.60; O 76: 0.10 -2.12 -1.38; O 130: -0.76 1.92 -1.76; O 152: 2.18 1.57 0.64; Ga 53: -1.92 2.08 -0.35; O 158: -2.89 0.62 -0.08; O 135: 2.37 -1.00 1.81; O 149: 2.93 -0.81 -0.86; O 116: -0.94 2.91 1.00; O 109: 1.20 0.28 -2.97; O 165: -1.65 -0.29 -2.77; O 142: -2.07 -1.46 2.59; Zn 64: -3.26 -0.22 1.64; Ga 30: 2.90 0.23 -2.34; Ga 32: 1.75 2.57 2.08; O 75: 0.50 1.97 3.22; Ga 48: 1.42 -1.68 3.20; O 143: -2.37 1.11 2.94", "atoms": [{"line": "O 1s of atom 149", "is": "the most changed O within 4 Å", "neighbours_(and_how_many_O_each_metal_has)": "Ga at 1.81 Å (4 O), Ga at 1.91 Å (3 O), Zn at 1.94 Å (4 O)", "from_the_defect_Å": 3.16, "in_the_perfect_film": "Ga at 1.82 Å (4 O), Ga at 1.84 Å (4 O), Zn at 1.99 Å (4 O)", "moved_from_there_Å": 0.14, "initial-state_shift_in_r²SCAN_eV": -0.62, "of_which_the_change_from_the_perfect_film_eV": -0.56, "shift_with_the_hole_eV": {"r²SCAN": -0.7, "LAK": -0.73, "HSE06": -0.75}}, {"line": "Ga 2p of atom 39", "is": "a metal with a share of the trapped electrons", "neighbours": "O at 1.89, 1.91 and 1.96 Å; nearest metal Ga at 2.50 Å", "from_the_defect_Å": 1.57, "in_the_perfect_film": "O at 1.81, 1.84, 1.84 and 1.87 Å; nearest metal Ga at 2.99 Å", "moved_from_there_Å": 0.32, "s_electrons_gained_in_r²SCAN": 0.13, "initial-state_shift_in_r²SCAN_eV": -0.46, "of_which_the_change_from_the_perfect_film_eV": -0.51, "shift_with_the_hole_eV": {"r²SCAN": -0.9, "LAK": -0.96, "HSE06": -0.97}}], "other_atoms_within_4_Å": {"columns": "the atom (and its neighbours), its distance from the defect in Å, its initial-state shift in r²SCAN, and the change in that from the perfect film, in eV", "rows": ["Ga 25 (4 O) 1.64 -0.41 -0.23", "O 76 (Ga2) 2.53 -1.39 -0.41", "O 130 (Ga3Zn, was Ga2Zn) 2.71 -0.07 0.30", "O 152 (Ga3) 2.76 -0.13 -0.36", "Ga 53 (4 O) 2.85 0.06 0.37", "O 158 (Ga2Zn) 2.96 -0.20 0.29", "O 135 (Ga2Zn) 3.14 -0.20 -0.50", "O 116 (Ga3) 3.21 0.33 0.36", "O 109 (Ga3) 3.21 -0.12 -0.45", "O 165 (Ga3) 3.23 -0.32 -0.34", "O 142 (Ga2Zn) 3.62 -0.36 -0.17", "Zn 64 (4 O, was 5 O) 3.66 0.17 -0.02", "Ga 30 (4 O) 3.73 -0.31 -0.34", "Ga 32 (4 O) 3.75 -0.14 0.01", "O 75 (Ga3) 3.80 0.12 0.20", "Ga 48 (4 O) 3.88 -0.38 -0.37", "O 143 (Ga2Zn) 3.93 -0.24 0.05"]}, "initial-state_shifts_in_r²SCAN_of_the_cell's_101_O": {"mean_change_from_the_perfect_film_of_the_12_within_4_Å_eV": -0.13, "greatest_eV": {"here": 0.79, "at_the_same_sites_in_the_perfect_film": 0.77}, "number_over_+0.8_eV": {"here": 0, "at_the_same_sites_in_the_perfect_film": 0}}, "mean_seconds_for_one_hole_on_16_vCPUs,_with_the_last_two_starting_from_r²SCAN's_orbitals": {"the start in PBEsol": 238, "r²SCAN": 280, "LAK": 320, "HSE06": 3094}, "run_times": ["r²SCAN ground state, with core levels and field gradients, in VASP, 2 runs (173 to 174 atoms): 496 to 500 s each on 16 vCPUs (Intel Xeon).", "single points with a core hole in r²SCAN, then LAK, then HSE06, in VASP, 2 runs (173 atoms): 3,847 to 4,021 s each on 16 vCPUs (Intel Xeon).", "LAK ground state, with core levels and field gradients, in VASP (173 atoms): 514 s on 16 vCPUs (AMD EPYC).", "HSE06 ground state, with core levels and field gradients, in VASP (173 atoms): 3,731 s on 16 vCPUs (Intel Xeon)."]}